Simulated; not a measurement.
{"formula": "C11H8FN3O", "space_group": "Pc", "property": "orbital make-up of the electronic states", "method": {"name": "r²SCAN+rVV10, with Löwdin's projections of the states", "program": "our DFT code", "known_error": "In our tests on 61 crystals, our DFT code and VASP agreed within 0.05 eV on a centre and 1 point on a share nine times in ten, but another choice of orbitals often changes a share by 10 to 60% of itself, and typically moves a centre by 0.1 eV, or by 0.3 for an early metal's d and 0.7 for a metal's p."}, "notes": ["Our DFT code projects the states on free atoms' orbitals, made orthogonal by Löwdin's method, and our own script averages over energy, so counts and shares are approximate.", "A shell's centre is the mean energy of the middle 80% of its filled states, over all its element's atoms, and its marks are the means around their 10% and 90% points. Its count includes its share of the bonds, so a formally empty shell has one too.", "What a shell has below the lowest energy that is counted, as in the 2s bands of N, O and F, is left out, so its count can be short.", "Energies are from the valence-band top, and states are counted down to −12 eV. A shell may have gaps between its marks, so its centre is a mean and needn't be a level. Weight in a distant band can pull a mark far out, and the centre too.", "The shares of the highest filled and the lowest empty state are means over any states that are degenerate with them. Those within 0.3 eV can differ, since a flatter band nearby can outweigh that state.", "The rest of the states lies in shells that aren't named, such as most elements' outer s, or in no orbital, as between the atoms.", "The remaining notes are on the crystal's structure and ground state.", "In a crystal of molecules, the gap in r²SCAN+rVV10 was typically 35 to 45% narrower than by G₀W₀ in our tests."], "structure": {"cell": {"a": 11.673, "b": 3.68, "c": 10.72, "beta": 100.8}, "sites": [["C", "2a", 0, -0.0012, 0], ["C", "2a", 0.1212, 0.1314, 0.4982], ["C", "2a", 0.1854, 0.2931, 0.6068], ["C", "2a", 0.273, 0.2078, 0.3959], ["C", "2a", 0.3372, 0.3691, 0.5045], ["C", "2a", 0.5842, 0.3433, 0.7701], ["C", "2a", 0.6256, 0.1639, 0.8823], ["C", "2a", 0.6663, 0.4551, 0.6994], ["C", "2a", 0.7418, 0.0922, 0.9285], ["C", "2a", 0.7839, 0.3851, 0.7398], ["C", "2a", 0.8219, 0.1998, 0.8539], ["H", "2a", 0.148, 0.3234, 0.6915], ["H", "2a", 0.3097, 0.1771, 0.3105], ["H", "2a", 0.4252, 0.4646, 0.5058], ["H", "2a", 0.4916, 0.3943, 0.7403], ["H", "2a", 0.6378, 0.3976, 0.112], ["H", "2a", 0.7681, 0.0544, 0.5163], ["H", "2a", 0.847, 0.4742, 0.6838], ["H", "2a", 0.9844, 0.0959, 0.8117], ["O", "2a", 0.962, 0.0013, 0.0995], ["N", "2a", 0.1647, 0.0907, 0.3923], ["N", "2a", 0.2936, 0.4137, 0.6099], ["N", "2a", 0.9404, 0.1079, 0.8853], ["F", "2a", 0.5466, 0.0443, 0.9516]], "relaxed_in": "r²SCAN+rVV10", "starting_structure": "a measured one from the Crystallography Open Database"}, "values": {"filled_shells": {"C 2p": {"electrons_per_atom": 2.5, "centre_eV": -5.2, "lower_mark_eV": -9.3, "upper_mark_eV": -1.1}, "H 1s": {"electrons_per_atom": 0.6, "centre_eV": -6.22, "lower_mark_eV": -9.6, "upper_mark_eV": -3.5}, "O 2p": {"electrons_per_atom": 4.6, "centre_eV": -3.44, "lower_mark_eV": -6.8, "upper_mark_eV": -0.9}, "N 2p": {"electrons_per_atom": 3.4, "centre_eV": -4.82, "lower_mark_eV": -9.7, "upper_mark_eV": -1.2}, "F 2p": {"electrons_per_atom": 5.3, "centre_eV": -6.09, "lower_mark_eV": -9.5, "upper_mark_eV": -3.3}}, "shares_within_0.3_eV_of_the_valence_band_top_percent": {"C 2p": 73, "N 2p": 16, "O 2p": 8, "F 2p": 2, "the rest": 1}, "shares_within_0.3_eV_of_the_conduction_band_bottom_percent": {"C 2p": 45, "N 2p": 44, "O 2p": 7, "the rest": 3}, "shares_of_the_highest_filled_state_percent": {"C 2p": 73, "N 2p": 15, "O 2p": 9, "F 2p": 2, "the rest": 1}, "shares_of_the_lowest_empty_state_percent": {"N 2p": 45, "C 2p": 43, "O 2p": 8, "the rest": 4}}, "ground_state": {"method": "r²SCAN+rVV10", "program": "our DFT code", "energy_above_hull_meV_per_atom": 279, "magnetic_order": "none"}, "notes_on_the_results": {"notes": ["The remaining notes are on the crystal's structure and ground state.", "Its volume ends 5% smaller than in the measured structure from which it began. The calculation leaves out thermal and zero-point expansion."]}, "run_times": {"this_property": ["Our DFT code, r²SCAN+rVV10 single point with density of states (48 atoms, 63 k-points, 450-point k-mesh for the density of states): 1.8 min on 16 vCPUs (AMD EPYC)."]}}